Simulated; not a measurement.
{"series": "Permittivity and gap: rutile TiO₂ with 1 M for Ti in 8 formula units, as a (110) film at 0% biaxial strain", "what_changes": "M", "about": "These values are gathered from the members' own records, and the series may have further members that aren't given here. A pair of members is compared in the methods that have both. The methods disagree on it if two put it in opposite orders, each by more than any stated margin, and it's otherwise too close to tell if one is within that margin. Signs are counted likewise. A percentage is null where the mean size is within the margin. Agreement between methods doesn't show that they're right.", "quantities": [{"quantity": "1000 over the static permittivity normal to the film", "methods_and_checks": ["DFT in VASP at 0 K, in small ordered cells, from structures that the learned potential PET-MAD proposed. Each functional has its own relaxations. A ferroelectric cell's permittivity is that of one frozen domain. So a dopant or strain that makes it more polar can lower it here, and yet raise it at room temperature, by bringing the Curie point nearer. No such permittivity has a check against measurements. Of the checks against measurements that bear on such cells, r²SCAN+rVV10 passed 1 and missed 4, as the members' records say. It missed the check of changes with doping and alloying. A doped cell is one arrangement in one shape of cell, either of which can decide the sign of a change. Undoped rutile TiO₂ is much too soft here. Its permittivity in r²SCAN+rVV10 is about 270 along a and 440 along c, against a measured 90 and 167 at room temperature, and 115 and 251 at 4 K (Samara and Peercy). So it probably turns polar too readily with strain or dopants. In PBEsol even the stress-free crystal distorts, by its vibration at (½, ½, ¼), which the real one doesn't."], "agreement": {"margin": 0.4, "all methods": {"on_each_pair's_order": {"agree": 7, "disagree": 0, "too_close_to_tell": 3}}, "PBEsol against r²SCAN+rVV10": {"on_each_pair's_order": {"agree": 8, "disagree": 0, "too_close_to_tell": 2}, "mean_difference": -0.38, "mean_absolute_difference_as_percent_of_the_mean_size": 14.2}}}, {"quantity": "1000 over the mean static permittivity", "methods_and_checks": ["DFT in VASP at 0 K, in small ordered cells, from structures that the learned potential PET-MAD proposed. Each functional has its own relaxations. A ferroelectric cell's permittivity is that of one frozen domain. So a dopant or strain that makes it more polar can lower it here, and yet raise it at room temperature, by bringing the Curie point nearer. No such permittivity has a check against measurements. Of the checks against measurements that bear on such cells, r²SCAN+rVV10 passed 1 and missed 4, as the members' records say. It missed the check of changes with doping and alloying. A doped cell is one arrangement in one shape of cell, either of which can decide the sign of a change. Undoped rutile TiO₂ is much too soft here. Its permittivity in r²SCAN+rVV10 is about 270 along a and 440 along c, against a measured 90 and 167 at room temperature, and 115 and 251 at 4 K (Samara and Peercy). So it probably turns polar too readily with strain or dopants. In PBEsol even the stress-free crystal distorts, by its vibration at (½, ½, ¼), which the real one doesn't."], "agreement": {"margin": 0.3, "all methods": {"on_each_pair's_order": {"agree": 9, "disagree": 0, "too_close_to_tell": 1}}, "PBEsol against r²SCAN+rVV10": {"on_each_pair's_order": {"agree": 9, "disagree": 0, "too_close_to_tell": 1}, "mean_difference": -0.94, "mean_absolute_difference_as_percent_of_the_mean_size": 14.7}}}, {"quantity": "the permittivity between fields of ±1 MV/cm normal to the film", "methods_and_checks": ["DFT in VASP at 0 K, in small ordered cells, from structures that the learned potential PET-MAD proposed. Each functional has its own relaxations. Of the checks against measurements that bear on such cells, r²SCAN+rVV10 passed none and missed 1, as the members' records say. A doped cell is one arrangement in one shape of cell, either of which can decide the sign of a change."], "agreement": {"margin": 4.6, "all methods": {"on_each_pair's_order": {"agree": 6, "disagree": 3, "too_close_to_tell": 1}}, "PBEsol against r²SCAN+rVV10": {"on_each_pair's_order": {"agree": 6, "disagree": 3, "too_close_to_tell": 1}, "mean_difference": -13.7, "mean_absolute_difference_as_percent_of_the_mean_size": 19.2}}}, {"quantity": "the gap, in eV", "methods_and_checks": ["DFT in VASP at 0 K, in small ordered cells, from structures that the learned potential PET-MAD proposed. Each functional has its own relaxations, but for the hybrids and any G₀W₀, which are on the r²SCAN+rVV10 structures. Of the checks against measurements that bear on such cells, HSE06 passed 1 and missed none, as the members' records say. A doped cell is one arrangement in one shape of cell, either of which can decide the sign of a change."], "agreement": {"margin": 0.02, "all methods": {"on_each_pair's_order": {"agree": 6, "disagree": 0, "too_close_to_tell": 4}}, "PBEsol against r²SCAN+rVV10": {"on_each_pair's_order": {"agree": 8, "disagree": 0, "too_close_to_tell": 2}, "mean_difference": -0.358, "mean_absolute_difference_as_percent_of_the_mean_size": 15.7}, "HSE06 against r²SCAN+rVV10": {"on_each_pair's_order": {"agree": 6, "disagree": 0, "too_close_to_tell": 4}, "mean_difference": 1.21, "mean_absolute_difference_as_percent_of_the_mean_size": 53.2}, "dielectric-dependent hybrid against r²SCAN+rVV10": {"on_each_pair's_order": {"agree": 6, "disagree": 0, "too_close_to_tell": 4}, "mean_difference": 0.904, "mean_absolute_difference_as_percent_of_the_mean_size": 39.6}}}]}